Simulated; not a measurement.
{"formula": "LiTl3Te2Se6", "space_group": "C2/m", "property": "effective masses", "method": {"name": "r²SCAN+rVV10 without spin–orbit coupling or phonons, as the bare bands' conductivity masses, averaged over each edge's carriers at 300 K", "program": "The DFT code and BoltzTraP2 26.3.1"}, "notes": ["A carrier's mass is the harmonic mean over directions.", "The distance to the next band is the least at one k-point, among the states within 0.1 eV of the edge.", "Spin–orbit coupling on its heavy atoms can change the masses markedly.", "Coordinates of k are in the reciprocal axes of the conventional cell.", "The remaining notes are on the crystal's structure and ground state.", "The ground state's two gaps alone don't show whether spin–orbit coupling has inverted the bands.", "With spin–orbit coupling a gap in r²SCAN+rVV10 is usually too narrow, unless the bands are inverted, so it needn't be nearer the real one than the gap without."], "caution": "Some of these results are doubtful; see the notes after them.", "values": {"electron_mass_mₑ": 0.15, "electron_masses_by_direction_mₑ": {"at 3° from [10−1]": 0.08, "at 8° from [101]": 0.26, "along b": 0.28}, "electron_density_of_states_mass_mₑ": 0.21, "effective_density_of_conduction_states_at_300_K_per_cm3": 2.3e+18, "conduction_bottom_at": "Γ", "distance_to_the_next_conduction_band_eV": 0.5, "hole_mass_mₑ": 0.21, "hole_masses_by_direction_mₑ": {"along [10−1]": 0.14, "at 6° from [101]": 0.29, "along b": 0.3}, "hole_density_of_states_mass_mₑ": 0.27, "effective_density_of_valence_states_at_300_K_per_cm3": 3.5e+18, "valence_top_at": "Γ", "distance_to_the_next_valence_band_eV": 0.62}, "structure": {"cell": {"a": 7.08, "b": 12.218, "c": 7.776, "beta": 107.12}, "sites": [["Li", "2a", 0, 0, 0], ["Tl", "2d", 0, 0.5, 0.5], ["Tl", "4h", 0, 0.1629, 0.5], ["Te", "4g", 0, 0.3345, 0], ["Se", "4i", 0.2646, 0, 0.8002], ["Se", "8j", 0.2386, 0.1671, 0.2141]], "relaxed_in": "r²SCAN+rVV10", "starting_structure": "a calculated one from the Alexandria database"}, "ground_state": {"method": "r²SCAN+rVV10", "program": "dft", "energy_above_hull_meV_per_atom": 3, "magnetic_order": "none"}, "notes_on_the_results": {"notes": ["Spin–orbit coupling may invert these bands, which would make these masses false.", "With spin–orbit coupling the conduction bottom is at the zone-boundary point k = (0, 1, 0), so the electrons' masses may differ from these.", "The remaining notes are on the crystal's structure and ground state.", "In r²SCAN+rVV10, a gap as narrow as this crystal's is often half the real one, or less."], "on_the_method": {"known_error": "Spin–orbit coupling takes much of this crystal's gap, so these masses can be far off, which our tests don't cover."}}, "run_times": {"this_property": ["r²SCAN+rVV10 single point with band energies, 6 runs (12 atoms, 84 k-points): from 8 s (bands at 55 k-points) to 32 s (bands at 320 k-points) on 16 vCPUs, summing to 2.0 min.", "BoltzTraP2, band interpolation and Boltzmann transport (12 atoms, 3 bands, 718 irreducible k-points): 24 s on 4 vCPUs (Intel Xeon).", "Together these used 33 vCPU-minutes."]}}